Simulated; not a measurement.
{"formula": "KIO2F2", "space_group": "Pca2_1", "property": "electric field gradients and quadrupole couplings", "method": {"name": "r²SCAN", "program": "dft", "known_error": "In our tests on 74 crystals, 83 quadrupole couplings of various elements lay typically 10% from the measured ones, and within 25% four times in five, though small ones can be far off."}, "notes": ["The gradients are for atoms at rest. Vzz is the tensor's principal value of largest size. A coupling is the size of eQVzz/h, for the isotope's tabulated quadrupole moment Q (Stone, IAEA, INDC(NDS)-0833, 2021). A site's number counts its element's sites in the structure's order.", "Spin–orbit coupling is left out, which can move the gradients at and beside I. In our tests it moved some heavy elements' by next to nothing, and Bi's in Bi₂Se₃ by over half.", "The remaining notes are on the crystal's structure and ground state.", "The gap of a halide in r²SCAN is typically 25 to 35% too narrow, by our tests.", "With spin–orbit coupling a gap in r²SCAN is usually too narrow, so it needn't be nearer the real one than the gap without."], "caution": "Some of these results are doubtful; see the notes after them.", "structure": {"cell": {"a": 8.296, "b": 6.076, "c": 8.319}, "sites": [["K", "4a", 0.2108, 0.0374, 0], ["I", "4a", -0.003, 0.4319, 0.2838], ["O", "4a", 0.0433, 0.6527, 0.9853], ["O", "4a", 0.2002, 0.3386, 0.2606], ["F", "4a", 0.0692, 0.7278, 0.3635], ["F", "4a", 0.0794, 0.8706, 0.7069]], "relaxed_in": "r²SCAN", "starting_structure": "a calculated one from the Materials Project"}, "values": {"sites": {"K": {"Vzz_1e21_V_per_m2": 1.3, "asymmetry": 0.41, "isotope": "39K", "quadrupole_coupling_size_MHz": 1.9, "highest_NQR_line_MHz": 0.976}, "I": {"Vzz_1e21_V_per_m2": -68.2, "asymmetry": 0.89, "Vzz_axis": "at 49° to its shortest bond (to O)", "isotope": "127I", "quadrupole_coupling_size_MHz": 1134, "highest_NQR_line_MHz": 305}, "O1": {"Vzz_1e21_V_per_m2": 14.7, "asymmetry": 0.08, "isotope": "17O", "quadrupole_coupling_size_MHz": 9.12, "highest_NQR_line_MHz": 2.73}, "O2": {"Vzz_1e21_V_per_m2": 14.5, "asymmetry": 0.12, "isotope": "17O", "quadrupole_coupling_size_MHz": 8.97, "highest_NQR_line_MHz": 2.68}, "F1": {"Vzz_1e21_V_per_m2": 13.9, "asymmetry": 0.12}, "F2": {"Vzz_1e21_V_per_m2": 12.0, "asymmetry": 0.11}}}, "ground_state": {"method": "r²SCAN", "program": "dft", "energy_above_hull_meV_per_atom": 0, "magnetic_order": "none"}, "notes_on_the_results": {"notes": ["By Löwdin's projections, I's p orbital along the axis of Vzz holds 1.11 electrons, and the two across it 0.80 each on average. These counts move charge from anions to cations, so they compare only between sites with like neighbours, and to about 0.03 electron. In our tests such counts followed large changes of a gradient, but not always those of about 10%.", "Where the asymmetry is near 1, Vzz's sign and axis say little."]}, "run_times": {"this_property": ["r²SCAN single point with electric field gradients (24 atoms, 96 k-points): 17 s on 16 vCPUs (AMD EPYC).", "r²SCAN single point (24 atoms, 96 k-points): 27 s on 16 vCPUs (AMD EPYC).", "Together these used 12 vCPU-minutes."]}}